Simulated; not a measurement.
{"formula": "Rb3PbMn2Br9", "space_group": "P-3m1", "property": "magnetic ground state among collinear orders", "method": {"name": "r²SCAN+U+rVV10 (U = 1.7 eV on Mn)", "program": "dft", "known_error": "On oxides and halides with a U in our tests, it told rightly whether a magnet has a net moment or is an antiferromagnet in 158 of 184, missed measured ordered moments by 0.3 μB on average, and gave an order to 10 of 11 that really have none. Its competing phases and elements may have used any of our builds. Put on one zero, their energies agreed within 0.13 meV per atom in nine of ten, but about one magnetic run in fifty ended in another state."}, "notes": ["The moments are spins alone, and a site's is that within a sphere whose radius is about 0.4 of its atom's shortest bond.", "The values with spin–orbit coupling rest on a further run, with no atom moved and the spins started along c. All the others leave it out.", "In our tests on five chlorides and bromides, the gap in r²SCAN with a U was up to 1.5 eV too narrow.", "With spin–orbit coupling a gap in r²SCAN+U+rVV10 is usually too narrow, so it needn't be nearer the real one than the gap without."], "caution": "Some of these results are doubtful; see the notes after them.", "structure": {"cell": {"a": 7.74, "c": 9.637}, "sites": [["Rb", "1a", 0, 0, 0], ["Rb", "2d", "1/3", "2/3", 0.318], ["Pb", "1b", 0, 0, 0.5], ["Mn", "2d", "1/3", "2/3", 0.8453], ["Br", "3e", 0.5, 0, 0], ["Br", "6i", 0.1738, 0.8262, 0.6839]], "relaxed_in": "r²SCAN+U+rVV10 (U = 1.7 eV on Mn)", "starting_structure": "a calculated one from the Alexandria database"}, "values": {"magnetic_order": "antiferromagnetic", "kind_of_order_is_decided_in_this_method": true, "net_moment_μB_per_formula_unit": 0.0, "site_moments_μB": {"Mn": [4.51, -4.51]}, "with_spin_orbit": {"sizes_of_spin_moments_μB": {"Mn": 4.5}}, "without_it_on_the_same_k_points": {"sizes_of_spin_moments_μB": {"Mn": 4.51}}, "list_of_orders": [{"order": "the ground state's order (spins opposed in all of the Mn–Mn pairs at 5.37 Å and all at 8.02 Å)", "energy_meV_per_magnetic_atom": -13.8}, {"order": "spins opposed in all of the Mn–Mn pairs at 5.37 Å and none at 8.02 Å", "energy_meV_per_magnetic_atom": -12.2}, {"order": "spins opposed in 2/3 of the Mn–Mn pairs at 5.37 Å and 1/3 at 8.02 Å", "energy_meV_per_magnetic_atom": -10.2}, {"order": "spins opposed in 2/3 of the Mn–Mn pairs at 5.37 Å and 2/3 at 8.02 Å", "energy_meV_per_magnetic_atom": -7.8}, {"order": "parallel spins", "energy_meV_per_magnetic_atom": 0}]}, "ground_state": {"method": "r²SCAN+U+rVV10", "program": "dft", "energy_above_hull_meV_per_atom": 45}, "notes_on_the_results": {"notes": ["By their coarse meshes of k-points, the list's energies can be several meV off.", "Spins are opposed in all of the Mn–Mn pairs at 5.37 Å and in none at 7.74 Å. The spins form alternating (001) layers, 3.0 to 6.7 Å apart. The pairs that Br bridges at over 140° are Mn–Br–Mn at 5.37 Å (180°), all opposed.", "This is the lowest state found from eight collinear starts. The list's distances and energies, per Mn, are from rougher runs with fewer k-points, on the structure relaxed from parallel spins. With the full k-points, and relaxed only where that promised a gain, this state lies 13.7 meV per Mn below parallel spins. Relaxing this order promised next to no gain, so its structure is the one to which the parallel start relaxed. In rougher runs, whose k-points may differ, another magnetic order lies only 1.6 meV per Mn above the one that is given, and has a gap in r²SCAN+U+rVV10 that is about 0.4 eV narrower. The list leaves out further states, from −6.6 up."]}}